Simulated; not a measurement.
{"formula": "SrIn2NpCl8", "space_group": "P2/m", "property": "magnetic ground state among collinear orders", "method": {"name": "r²SCAN+rVV10", "program": "dft", "known_error": "On compounds of Ce, Yb and the actinides in our tests, it told rightly whether a magnet has a net moment or is an antiferromagnet in 29 of 41, and gave moments to 30 of 43 that have no magnetic order."}, "notes": ["The moments are spins alone, and a site's is that within a sphere whose radius is about 0.4 of its atom's shortest bond.", "A label such as Cl1 counts that element's sites, in the structure's order.", "The values with spin–orbit coupling rest on a further run, with no atom moved and the spins started along c. All the others leave it out. A small change in an actinide's spin doesn't show that the coupling matters little.", "The polarisation is averaged over about 0.1 eV.", "A partly filled 5f shell has several states in r²SCAN, and a calculation can end in one that is up to 0.1 eV per atom above the lowest, with another gap and another ranking of the magnetic orders. In our tests, r²SCAN's volumes for metals with moments on uranium, plutonium or americium ran from 6% too small to 15% too large.", "The moments on neptunium are the spins alone, without the orbital moment, which opposes the spin and is usually as large or larger. The real moments on neptunium, and their order, may be quite different, and in many such metals they vanish.", "Without a U, r²SCAN+rVV10 can turn an insulating oxide or halide with moments into a metal.", "r²SCAN+rVV10 can give a metal moments that are too large, or that the real one lacks, and can choose the wrong order."], "caution": "Some of these results are doubtful; see the notes after them.", "values": {"magnetic_order": "ferromagnetic", "kind_of_order_is_decided_in_this_method": false, "net_moment_μB_per_formula_unit": 3.07, "magnetisation_T": 0.11, "site_moments_μB": {"In": -0.15, "Np": 3.62, "Cl1": -0.05, "Cl2": -0.05, "Cl3": -0.05}, "spin_polarisation_at_fermi_level_percent": 56, "with_spin_orbit": {"sizes_of_spin_moments_μB": {"Np": 3.39}, "net_spin_moment_μB_per_formula_unit": 3.02}, "without_it_on_the_same_k_points": {"sizes_of_spin_moments_μB": {"Np": 3.57}, "net_spin_moment_μB_per_formula_unit": 3.16}, "list_of_orders": [{"order": "spins opposed in none of the Np–Np pairs at 4.83 Å, none at 6.98 Å and all at 9.72 Å", "energy_meV_per_magnetic_atom": -122}, {"order": "parallel spins", "energy_meV_per_magnetic_atom": 0}, {"order": "spins opposed in none of the Np–Np pairs at 4.83 Å, all at 6.98 Å and all at 9.72 Å", "energy_meV_per_magnetic_atom": 13.7}, {"order": "spins opposed in none of the Np–Np pairs at 4.83 Å, all at 6.98 Å and none at 9.72 Å", "energy_meV_per_magnetic_atom": 29}, {"order": "spins opposed in all of the Np–Np pairs at 4.83 Å, none at 6.98 Å and none at 9.72 Å", "energy_meV_per_magnetic_atom": 87}]}, "structure": {"cell": {"a": 4.829, "b": 9.717, "c": 6.978, "beta": 89.99}, "sites": [["Sr", "1a", 0, 0, 0], ["In", "2l", 0.5, 0.2444, 0.5], ["Np", "1b", 0, 0.5, 0], ["Cl", "2m", 0.501, 0, 0.2496], ["Cl", "2n", 0.4966, 0.5, 0.2288], ["Cl", "4o", -0.0021, 0.2637, 0.7634]], "relaxed_in": "r²SCAN+rVV10", "starting_structure": "a calculated one from the Alexandria database"}, "ground_state": {"method": "r²SCAN+rVV10", "program": "dft", "energy_above_hull_meV_per_atom": 122}, "notes_on_the_results": {"notes": ["By their coarse meshes of k-points, the list's energies can be several meV off.", "The crystal's relaxation moved far from the starting structure.", "The crystal's structure is within 0.1 Å of space group Pmmm.", "The crystal's strongest bonds, judged by their lengths, formed layers before its relaxation, and now form a three-dimensional network.", "The magnetic order is undecided, since the lowest states are too close to rank with confidence. One of them has opposed spins and no net moment, and the values are for another.", "This is the lowest state found from 12 collinear starts. The list's distances and energies, per Np, are from rougher runs with fewer k-points, on the structure relaxed from parallel spins. With the two compared states relaxed and with the full k-points, the best other state lies 1.8 meV per Np higher. The list leaves out further states, from +138 up.", "The rougher runs and the final ones disagree by far more than their k-points explain, so they probably reached different fillings of the orbitals. So the differences from parallel spins in the list aren't couplings of the spins, and the order is in doubt.", "The ground state's Fermi level lies about 0.3 eV below a gap of about 1.2 eV, with 1 hole between them for every 12 atoms. It isn't a half-metal: the minority spin has a gap of 2.22 eV, but the Fermi level lies 0.09 eV below it. DFT can miss strong correlation in the 5f bands of neptunium, so the real states at the Fermi level may be quite different."]}}